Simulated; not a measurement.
{"formula": "BaMn2P2", "space_group": "I4/mmm", "property": "the elastic constants, and the bulk, shear and Young's moduli, in HSE06+D3", "method": {"name": "small strains in HSE06, starting from the crystal as relaxed in HSE06+D3", "program": "dft", "run_in": "HSE06+D3", "as_run": ["The DFT code strained the relaxed crystal in HSE06+D3. Its stresses aren't corrected for its coarse k-mesh, since we make no such correction for a magnetic insulator."], "in_general": "The crystal is relaxed in HSE06, with D3 dispersion if its ground state is in HSE06+D3 or has layers, chains or molecules, and strained slightly along each independent direction, in its magnetic order. Each cell's atoms are relaxed on a coarse k-mesh, and r²SCAN's change of stress on a fine one corrects for that, except in magnetic, correlated or nearly gapless insulators. The moduli are Hill's means at 0 K. The DFT code relaxes the crystal and each strained cell's atoms, and gives the stresses. Our own scripts combine them and fit the constants."}, "notes": ["The DFT code strained the relaxed crystal in HSE06+D3. Its stresses aren't corrected for its coarse k-mesh, since we make no such correction for a magnetic insulator."], "structure": {"cell": {"a": 4.031, "c": 12.881}, "sites": [["Ba", "2a", 0, 0, 0], ["Mn", "4d", 0, 0.5, 0.25], ["P", "4e", 0, 0, 0.3598]], "relaxed_in": "HSE06+D3", "starting_structure": "a measured one from the Crystallography Open Database"}, "values": {"bulk_modulus_in_HSE06+D3_in_GPa": 59, "shear_modulus_in_HSE06+D3_in_GPa": 40, "Young's_modulus_in_HSE06+D3_in_GPa": 97}, "notes_on_the_results": {"notes": ["Elastic constants in GPa (atoms relaxed under strains of about 1%, x along a and y in the plane of a and b): C₁₁ = 133, C₁₂ = 18.4, C₁₃ = 33.5, C₃₃ = 93.4, C₄₄ = 32.8, C₆₆ = 47.1.", "A polycrystal, by Hill's mean: bulk modulus 58.6 GPa, shear modulus 39.7 GPa, Young's modulus 97.2 GPa, Poisson's ratio 0.22."]}, "run_times": {"this_calculation": ["HSE06+D3 relaxation in a fixed cell for the elastic constants, 5 runs (5 atoms, 72 k-points, spin-polarised): from 12 s (1 step) to 22 s (4 steps) on 16 vCPUs (AMD EPYC), summing to 83 s."]}}